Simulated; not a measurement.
{"reaction": "WO2I2 + NH3 → WO2I(NH2) + HI", "what": "Exchange of I in diiododioxotungsten with NH3, in the gas", "ligands": {"NH2": "amido"}, "about": "Each species is calculated as one uncharged molecule in vacuum, in its lowest form found, whatever its form in a real solid, liquid or vapour. Molecules are chosen to fill series, and some have never been made.", "series": ["Exchange of X in WO2X2 with NH3, in the gas", "Exchange of I in WO2I2 with a co-reactant, in the gas"], "method": {"program": "The DFT code, in Gaussian basis sets, with all electrons and scalar relativity (X2C).", "structures": "Shapes, conformers and spins were searched with the learned potential OrbMol-v2. The lowest few of each spin were then relaxed in PBE0-D3(BJ), which also gave the harmonic vibrations. That used x2c-TZVPPall on C and H, and the energies' basis on other atoms.", "energies": "Single points on those structures, each with a search for lower electronic states, in x2c-TZVPPall (quadruple zeta from K on) with added diffuse functions, and with no counterpoise correction. Open shells are unrestricted, and so is a singlet where that lowers it. Each species has the spin that is lowest in ωB97M-V, which is the main method. ωB97M(2) is a double hybrid.", "CCSD(T)": "On restricted Hartree–Fock orbitals, in x2c-TZVPPall, plus MP2's change on going to x2c-QZVPPall with added diffuse functions. Hf to Hg instead have cc-pwCVTZ-PP and cc-pwCVQZ-PP, with core potentials. The valence is correlated, with any shells just under it, and the rest is frozen. It isn't extrapolated to a complete basis.", "thermal_terms": "An ideal gas at 1 bar, of rigid rotors with PBE0-D3(BJ)'s unscaled harmonic vibrations. The entropy of modes under about 100 cm⁻¹ is damped by Grimme's formula. Only one conformer counts, so entropies and free energies of floppy molecules are rough. All the methods share these terms, and the spin–orbit shift.", "charges_and_bond_orders": "Intrinsic charges and spin populations come from the DFT code's own form of intrinsic atomic orbitals, and bond orders are Wiberg–Mayer indices in similar orbitals.", "spin_orbit_coupling": "Its shift is that of self-consistent two-component PBE0, in a triple-zeta basis with spin–orbit core potentials on heavy atoms. A light degenerate radical has its first-order lowering instead, and a free F, Cl or Br atom has its hydride's shift plus that lowering (an atom's from the DFT code's built-in PBE atom)."}, "check_against_measurements": "This reaction counts as unchecked, as the check had too few cases like it. On 30 measured exchange enthalpies (nearly all the mean, per ligand, of replacing all of a centre's halides, methyls or hydrides with HF or water), ωB97M-V is off by a mean of 5 kJ/mol (11%), and passes the marks that were set beforehand.", "check_of_the_search": "Of 139 random reactions that were searched again, with 2.5 times the effort and other random starts, 0 of 263 species and 2 of 32 saddles came out over 4 kJ/mol lower. The largest fall in a barrier was 41 kJ/mol (13%). The reaction enthalpies moved by a mean of 0.1 kJ/mol (0.04%). That leaves out 1 whose repeat hadn't ended.", "products_less_reactants": {"enthalpy_at_298_K_kJ_per_mol": {"ωB97M-V": 23.2, "PBE0-D3(BJ)": 32.7, "r²SCAN-D4": 31.6, "ωB97M(2)": 40.9, "CCSD(T)": 36.4}, "agreement": "The 5 values agree on its sign. They span 18 kJ/mol, or 76% of ωB97M-V's.", "its_parts_kJ_per_mol": {"ωB97M-V electronic energy": 33.5, "spin–orbit shift": 1.8, "PBE0-D3(BJ) zero-point energy": -10.7, "heating to 298 K": -1.4}, "PBE0-D3(BJ)_entropy_at_298_K_J_per_mol_K": 2, "ωB97M-V_Gibbs_energy_at_1_bar_kJ_per_mol": {"298 K": 23, "500 K": 21, "700 K": 18}, "D3(BJ)_dispersion's_part_of_PBE0's_value_kJ_per_mol": 2.4}, "barrier": {"path": "One step, in the reactant's spin, in which one molecule of the co-reactant binds to the centre, and passes a hydrogen to the leaving ligand's donor atom. No other mechanism was searched, and one may be faster. Any complex of the two reactants isn't calculated here. Where a Lewis acid meets a base such as NH3 or H2O, the barrier from their complex can be higher by 100 kJ/mol or more.", "search": "It's the lowest found in 16 tries with the learned potential OrbMol-v2, refined in PBE0-D3(BJ). It was followed downhill to both sides in PBE0-D3(BJ) too.", "check_against_measurements": "This kind of step is unchecked, as the check had no such case. A check on 9 measured activation energies (of β-hydride elimination from alkyls of B, Al and Ga, and of the decay of SiH4, Si2H6 and GeH4) missed its marks, as only 5 gave a saddle in PBE0. With ωB97M-V added for such saddles, 9 of the same cases give one, and ωB97M-V is off by a mean of 10 kJ/mol (6.3%), and most on Si2H6, whose saddle lies under its products. Its changes between like molecules are 83% off, and too few are clear for a verdict.", "from_the_separate_reactants_to_the_saddle_without_tunnelling": {"enthalpy_at_298_K_kJ_per_mol": {"ωB97M-V": 71.1, "PBE0-D3(BJ)": 58.0, "r²SCAN-D4": 56.0, "ωB97M(2)": 78.7, "CCSD(T)": 77.7}, "agreement": "The 5 values agree on its sign. They span 23 kJ/mol, or 32% of ωB97M-V's.", "its_parts_kJ_per_mol": {"ωB97M-V electronic energy": 79.3, "spin–orbit shift": 1.4, "PBE0-D3(BJ) zero-point energy": -4.6, "heating to 298 K": -5.0}, "PBE0-D3(BJ)_entropy_at_298_K_J_per_mol_K": -144, "ωB97M-V_Gibbs_energy_at_1_bar_kJ_per_mol": {"298 K": 114, "500 K": 144, "700 K": 174}, "D3(BJ)_dispersion's_part_of_PBE0's_value_kJ_per_mol": -9.7}, "saddle_in_PBE0-D3(BJ)": {"imaginary_wavenumber_cm⁻¹": 205, "breaking": [{"bond": "N–H", "length_Å": 1.219, "order": 0.49}, {"bond": "W–I", "length_Å": 4.136, "order": 0.0}], "forming": [{"bond": "I–H", "length_Å": 1.953, "order": 0.45}, {"bond": "W–N", "length_Å": 2.049, "order": 0.68}], "moving_hydrogen's_intrinsic_charge_e": 0.21, "centre's_intrinsic_charge_e": 1.64, "atoms_Å": "W 0.000 0.000 0.000; O 0.887 0.104 -1.427; O 0.831 0.885 1.171; I -0.212 -2.435 0.843; I -3.595 -1.226 -1.637; N -1.759 0.997 -0.333; H -2.552 0.185 -0.779; H -2.174 1.436 0.485; H -1.711 1.695 -1.071"}}, "rates": {"method": "Transition-state theory for this one path, with no tunnelling or recrossing, for a free precursor molecule in 100 Pa of the co-reactant. It's capped where the step or its reverse would outrun the collisions of hard spheres 5 Å across. Where the two bind by over about 90 kJ/mol, most of the precursor can be held as their complex, and reacts more slowly than this. It's the forward rate alone, in the high-pressure limit, so a small molecule at a reactor's pressure can be far slower, and a surface far faster. The rates aren't checked against measurements, and an error of 10 kJ/mol changes one 8-fold at 300 °C. The methods share their entropies, whose error can be tenfold too, and isn't in the spread.", "200 °C": {"log10_of_the_rate_per_s": {"ωB97M-V": -5.5, "PBE0-D3(BJ)": -4.0, "r²SCAN-D4": -3.8, "ωB97M(2)": -6.3, "CCSD(T)": -6.2}, "spread_across_methods_in_powers_of_ten": 2.5, "in_ωB97M-V": {"set_by": "the saddle", "ΔH_kJ_per_mol": 71, "log10_of_the_prefactor_of_exp(−ΔH/RT)_per_s": 2.4}}, "300 °C": {"log10_of_the_rate_per_s": {"ωB97M-V": -4.1, "PBE0-D3(BJ)": -2.9, "r²SCAN-D4": -2.7, "ωB97M(2)": -4.8, "CCSD(T)": -4.7}, "spread_across_methods_in_powers_of_ten": 2.1, "in_ωB97M-V": {"set_by": "the saddle", "ΔH_kJ_per_mol": 72, "log10_of_the_prefactor_of_exp(−ΔH/RT)_per_s": 2.5}}, "400 °C": {"log10_of_the_rate_per_s": {"ωB97M-V": -3.1, "PBE0-D3(BJ)": -2.0, "r²SCAN-D4": -1.9, "ωB97M(2)": -3.6, "CCSD(T)": -3.6}, "spread_across_methods_in_powers_of_ten": 1.8, "in_ωB97M-V": {"set_by": "the saddle", "ΔH_kJ_per_mol": 73, "log10_of_the_prefactor_of_exp(−ΔH/RT)_per_s": 2.6}}}, "species": [{"species": "WO2I2", "name": "diiododioxotungsten", "formula": "I2O2W", "spin": "singlet", "starts_relaxed": {"by the learned potential": 16, "by DFT, until clearly higher": 3}, "in_PBE0-D3(BJ)": {"bonds_to_the_centre": [{"ligand": "O", "count": 2, "distances_Å": {"W–O": 1.687}, "bond_order": 1.85, "relaxed_force_constant_N_per_m": 925, "ligand's_intrinsic_charge_e": -0.52}, {"ligand": "I", "count": 2, "distances_Å": {"W–I": 2.601}, "bond_order": 0.97, "relaxed_force_constant_N_per_m": 209, "ligand's_intrinsic_charge_e": -0.21}], "angles_degrees": {"I–W–I": [113], "I–W–O": [109], "O–W–O": [107]}, "centre's_charge_e": {"intrinsic": 1.46, "Bader": 2.39}, "dipole_moment_D": 2.52, "highest_filled_level_eV": -8.41, "orbital_gap_eV": 4.86, "zero_point_energy_kJ_per_mol": 20.7, "entropy_at_298_K_J_per_mol_K": 380, "strongest_harmonic_infrared_bands_[cm⁻¹,km/mol]": [[199, 2], [266, 47], [363, 3], [1019, 134], [1066, 113]], "atoms_Å": "W 0.000 0.000 0.000; O 1.248 -0.893 -0.699; O 0.538 1.594 0.129; I -0.477 -0.930 2.382; I -2.075 -0.071 -1.566"}}, {"species": "NH3", "name": "ammonia", "formula": "H3N", "smiles": "N", "spin": "singlet"}, {"species": "WO2I(NH2)", "name": "amidoiododioxotungsten", "formula": "H2INO2W", "spin": "singlet", "starts_relaxed": {"by the learned potential": 24, "by DFT, until clearly higher": 3}, "in_PBE0-D3(BJ)": {"bonds_to_the_centre": [{"ligand": "O", "count": 2, "distances_Å": {"W–O": 1.696}, "bond_order": 1.8, "relaxed_force_constant_N_per_m": 900, "ligand's_intrinsic_charge_e": -0.58}, {"ligand": "I", "count": 1, "distances_Å": {"W–I": 2.629}, "bond_order": 0.89, "relaxed_force_constant_N_per_m": 195, "ligand's_intrinsic_charge_e": -0.28}, {"ligand": "NH2", "count": 1, "distances_Å": {"W–N": 1.919}, "bond_order": 1.06, "relaxed_force_constant_N_per_m": 441, "ligand's_intrinsic_charge_e": -0.21}], "angles_degrees": {"I–W–N": [111], "I–W–O": [109], "N–W–O": [108], "O–W–O": [111]}, "centre's_charge_e": {"intrinsic": 1.65, "Bader": 2.62}, "dipole_moment_D": 4.04, "highest_filled_level_eV": -8.1, "orbital_gap_eV": 5.87, "zero_point_energy_kJ_per_mol": 86.7, "entropy_at_298_K_J_per_mol_K": 368, "strongest_harmonic_infrared_bands_[cm⁻¹,km/mol]": [[524, 155], [730, 80], [1012, 182], [1058, 97], [3581, 135]], "atoms_Å": "W 0.000 0.000 0.000; O 0.286 -1.597 -0.494; O -0.526 0.941 -1.309; I 2.218 1.023 0.971; N -1.385 -0.018 1.327; H -1.618 -0.830 1.879; H -2.104 0.689 1.391"}}, {"species": "HI", "name": "hydrogen iodide", "formula": "HI", "smiles": "I", "spin": "singlet"}], "run_times": ["search over shapes, conformers and spins, with the learned potential OrbMol-v2, 4 runs (2 to 7 atoms): 10 to 24 s each on 4 vCPUs (AMD EPYC).", "PBE0-D3(BJ) relaxations and vibrations, in the DFT code (5 atoms): 367 s on 8 vCPUs (AMD EPYC).", "single points in four functionals, with PBE0's charges and bond orders, in the DFT code, 2 runs (5 to 9 atoms): 61 to 161 s each on 8 vCPUs (AMD EPYC).", "PBE0-D3(BJ) relaxations and vibrations, in the DFT code, 3 runs (2 to 7 atoms): 7 to 595 s each on 4 vCPUs (AMD EPYC).", "single points in four functionals, with PBE0's charges and bond orders, in the DFT code, 3 runs (2 to 7 atoms): 8 to 88 s each on 4 vCPUs (AMD EPYC).", "PBE0 single points without and with spin–orbit coupling, in the DFT code, 5 runs (2 to 9 atoms): 3 to 21 s each on 4 vCPUs (AMD EPYC).", "CCSD(T) in a triple-zeta basis, and MP2 in a quadruple-zeta one, in the DFT code, 3 runs (5 to 9 atoms): 51 to 146 s each on 16 vCPUs (AMD EPYC).", "CCSD(T) in a triple-zeta basis, and MP2 in a quadruple-zeta one, in the DFT code, 2 runs (2 to 4 atoms): 3 s each on 4 vCPUs (AMD EPYC).", "search for the saddle point, with the learned potential OrbMol-v2 (9 atoms): 81 s on 4 vCPUs (AMD EPYC).", "PBE0-D3(BJ) saddle search and vibrations, in the DFT code (9 atoms): 1,599 s on 8 vCPUs (AMD EPYC)."]}